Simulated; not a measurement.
{"formula": "AuBiSb", "space_group": "P2_13", "property": "electric field gradients and quadrupole couplings", "method": {"name": "r²SCAN+rVV10", "program": "dft", "known_error": "In our tests on 74 crystals, 83 quadrupole couplings of various elements lay typically 10% from the measured ones, and within 25% four times in five, though small ones can be far off."}, "notes": ["The gradients are for atoms at rest. Vzz is the tensor's principal value of largest size. A coupling is the size of eQVzz/h, for the isotope's tabulated quadrupole moment Q (Stone, IAEA, INDC(NDS)-0833, 2021, and for Bi arXiv:2503.19488). The gradients are calculated with harder PAW data than usual, which can change the gradients at elements other than Bi by about a tenth.", "Spin–orbit coupling is left out, which can move the gradients at and beside Au, Bi and Sb. In our tests it moved some heavy elements' by next to nothing, and Bi's in Bi₂Se₃ by over half."], "caution": "Some of these results are doubtful; see the notes after them.", "structure": {"cell": {"a": 6.815}, "sites": [["Au", "4a", 0.01, 0.01, 0.01], ["Bi", "4a", 0.3714, 0.3714, 0.3714], ["Sb", "4a", 0.6235, 0.6235, 0.6235]], "relaxed_in": "r²SCAN+rVV10", "starting_structure": "a calculated one from the Alexandria database"}, "values": {"sites": {"Au": {"Vzz_1e21_V_per_m2": null}, "Bi": {"Vzz_1e21_V_per_m2": -5.11, "asymmetry": 0.0, "Vzz_axis": "along ⟨111⟩ (towards a neighbouring Sb)", "isotope": "209Bi", "quadrupole_coupling_size_MHz": 52.1, "highest_NQR_line_MHz": 8.69}, "Sb": {"Vzz_1e21_V_per_m2": -3.98, "asymmetry": 0.0, "isotope": "121Sb", "quadrupole_coupling_size_MHz": 52.2, "highest_NQR_line_MHz": 15.7}}}, "ground_state": {"method": "r²SCAN+rVV10", "program": "dft", "energy_above_hull_meV_per_atom": 0, "magnetic_order": "none"}, "notes_on_the_results": {"notes": ["In 10²¹ V/m², Vzz comes out as +0.97 (asymmetry 0.00) at Au. That isn't given as a value, since it changes much with the k-points.", "At Bi, a coarser mesh of k-points changes the gradient by 19%.", "Among the atoms of Bi, Vzz lies along 4 different directions.", "By Löwdin's projections, Bi's p orbital along the axis of Vzz holds 0.99 electrons, and the two across it 1.09 each on average. These counts move charge from anions to cations, so they compare only between sites with like neighbours, and to about 0.03 electron. In our tests an imbalance of under 0.2 electron followed the gradient poorly.", "At Sb, a coarser mesh of k-points may change the gradient by up to a quarter, or by 0.04 × 10²¹ V/m² where it is small."]}, "run_times": {"this_property": ["r²SCAN+rVV10 single point with electric field gradients (12 atoms, 686 k-points, 800 eV cutoff): 52 s on 16 vCPUs (AMD EPYC).", "r²SCAN+rVV10 single point with electric field gradients (12 atoms, 250 k-points, 800 eV cutoff): 76 s on 4 vCPUs (AMD EPYC).", "r²SCAN+rVV10 single point (12 atoms, 250 k-points): 44 s on 4 vCPUs (AMD EPYC).", "Together these used 22 vCPU-minutes."]}}